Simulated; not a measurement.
{"formula": "K3NaNp2S6", "space_group": "C2/m", "property": "Bader charges", "method": {"name": "r²SCAN+rVV10, with Bader's analysis of the density", "program": "our DFT code", "known_error": "In our tests on over 100 crystals, our DFT code's and VASP's mean charges of an element differed by 0.01 e in the median, and by about 0.3 e at most, in perchlorates, where our DFT code's match a calculation with all the electrons."}, "notes": ["A Bader charge is not an oxidation state: in a salt it's usually smaller, and in an alloy it also counts how the atoms share the space.", "Our own script averages the atoms' charges, and gives any maximum of the density on a bond between two like atoms of a non-metal or metalloid to those atoms.", "The values leave out spin–orbit coupling.", "The remaining notes are on the crystal's structure and ground state.", "A partly filled 5f shell has several states in r²SCAN, and a calculation can end in one that is up to 0.1 eV per atom above the lowest, with another gap and another ranking of the magnetic orders.", "The ground state's moments on neptunium are the spins alone, without the orbital moments that spin–orbit coupling brings. The real moments on neptunium, and their order, may be quite different, or they may vanish.", "r²SCAN puts the filled 5f levels of neptunium too high and the empty ones too low, so the real gap may be much wider than r²SCAN's.", "With spin–orbit coupling a gap in r²SCAN+rVV10 is usually too narrow, so it needn't be nearer the real one than the gap without.", "r²SCAN+rVV10 can choose the wrong magnetic order, or give one to a crystal that really has none."], "values": {"mean_charges_e": {"K": 0.8, "Na": 0.86, "Np": 2.06, "S": -1.23}, "mean_basin_volumes_Å3": {"K": 21.0, "Na": 9.4, "Np": 19.3, "S": 33.6}}, "structure": {"cell": {"a": 7.074, "b": 12.248, "c": 7.592, "beta": 107.99}, "sites": [["K", "2a", 0, 0, 0], ["K", "4g", 0, 0.3431, 0], ["Na", "2d", 0, 0.5, 0.5], ["Np", "4h", 0, 0.1675, 0.5], ["S", "4i", 0.2115, 0, 0.7021], ["S", "8j", 0.2481, 0.3209, 0.7065]], "relaxed_in": "r²SCAN+rVV10", "starting_structure": "a calculated one from the Alexandria database"}, "ground_state": {"method": "r²SCAN+rVV10", "program": "our DFT code", "energy_above_hull_meV_per_atom": 0, "magnetic_order": "antiferromagnetic"}, "run_times": {"this_property": ["Our DFT code, r²SCAN+rVV10 single point with Bader charges (24 atoms, 64 k-points, spin-polarised): 3.7 min on 16 vCPUs (Intel Xeon)."]}}